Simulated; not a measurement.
{"formula": "MgIn8", "space_group": "I4/mmm", "property": "optical response and colour of a metal", "method": {"name": "r²SCAN", "program": "dft", "known_error": "In our tests on 21 metals, its reflectance near 633 nm missed the measured one by 4 percentage points in the median, but by 19 to 28 in copper, TiN and AuAl₂, and in an earlier test by 38 in VN."}, "notes": ["The spectrum is that of independent particles, without local fields or spin–orbit coupling. The free electrons' damping isn't calculated, but taken as 0.1 eV. The transitions between bands are smeared by 0.1 eV, and their lifetimes, which would smooth peaks and dips, are left out.", "A reflectance is a flat surface's at normal incidence, and the colour is that of its mirror reflection in daylight. They and ε are means over polarisations. The film is free-standing and has that mean ε, and the sunlight is AM1.5G. The sphere is far smaller than the wavelength, and a value for a range is a mean over photon energy.", "The lowest plasmon is taken as the first energy at which ε₁ rises through zero with an ε₂ under 2, or under 5 if that zero is sharp. The strongest peak of energy loss can lie far higher. Over 8 eV ε₁ often grazes zero, so the plasmon can be many eV wide, and another zero could have counted. Its energy hasn't been tested against measurement."], "structure": {"cell": {"a": 9.894, "c": 4.666}, "sites": [["Mg", "2a", 0, 0, 0], ["In", "8h", 0.3359, 0.3359, 0], ["In", "8i", 0.3305, 0, 0]], "relaxed_in": "r²SCAN", "starting_structure": "a calculated one from the Alexandria database"}, "values": {"unscreened_plasma_energy_of_free_electrons_eV": 7.92, "polarisation_of_plasmon_and_onset": "none, as they are those of the mean ε", "lowest_plasmon_eV": 11.39, "interband_onset_eV": null, "reflectance_percent": {"450 nm": 91, "550 nm": 91, "633 nm": 90, "650 nm": 90}, "permittivity_at_633_nm": {"ε1": -43, "ε2": 16}, "interband_ε2": {"0.5 eV": 238, "0.75 eV": 114, "1 eV": 65, "1.25 eV": 45, "1.5 eV": 32, "2 eV": 14, "3 eV": 3.8, "5 eV": 0.82}, "plasmonic_quality_−ε1/ε2_at_633_nm": 2.7, "colour_CIELAB": {"L*": 96, "a*": 0, "b*": 0, "C*": 0}, "sunlight_absorbed_by_an_opaque_piece_percent": 9, "daylight_through_a_10_nm_film_percent": 14, "width_of_hyperbolic_range_eV": 0.0, "absorption_of_a_small_sphere_in_water_um2_per_um3": {"400 to 700 nm": 3.2, "700 to 1350 nm": 0.9}, "mean_interband_ε2_from_800_to_2500_nm": 84}, "ground_state": {"method": "r²SCAN", "program": "dft", "energy_above_hull_meV_per_atom": 24, "magnetic_order": "none"}, "notes_on_the_results": {"notes": ["The free electrons' plasma energy is 7.92 eV (7.9 across c and 8.0 along c). With the transitions between bands, the lowest plasmon lies at 11.39 eV, where the mean ε₁ rises through zero and ε₂, with the free electrons' part, is 0.06.", "The mean ε₂ of the transitions between bands is already over 1 at 0.3 eV, the lowest energy that is looked at, so no onset is given. But it falls under 1 higher up. Counting only energies below 5 eV, it stays there longest from 4.68 eV, and that stretch lasts up to 18 eV, as far as is looked. A clear window, in which it stays under 1 just above the plasmon, is looked for only where the plasmon lies under 5 eV.", "The absorption of a small sphere of it in water has no strong, clear peak between 0.5 and 5 eV, but rises to 68 μm² per μm³ by 5 eV. The sphere's plasmon needs ε₁ near −3.5 and a small ε₂."]}, "run_times": {"this_property": ["r²SCAN single point with independent-particle optics (9 atoms, 320 k-points, 64 empty bands, k·p interpolation between the k-points): 49 min on 4 vCPUs (AMD EPYC)."]}}